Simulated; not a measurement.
{"formula": "SrNiRhSi2", "space_group": "I-4m2", "property": "plasma frequency and Fermi velocity", "method": {"name": "r²SCAN", "program": "The DFT code and BoltzTraP2 26.3.1", "known_error": "In our tests on 28 metals, its plasma frequencies missed the measured ones by 13% in the median and were mostly too high, most of all in the magnets Fe and FeSn, at 1.7 and 2.6 times the measured."}, "notes": ["BoltzTraP2 interpolated the bands from 210 irreducible k-points. The sums over the Fermi surface are at 300 K, without spin–orbit coupling. The plasma frequency is Drude's, unscreened. All electrons are taken to have one mean free path λ, which isn't calculated. Correlations that make electrons heavier are left out.", "These are the figures of the magnetic order that is given, and can change much with that order."], "caution": "The crystal's structure or ground state is in some doubt; see the notes after the results.", "structure": {"cell": {"a": 4.08, "c": 10.391}, "sites": [["Sr", "2a", 0, 0, 0], ["Ni", "2c", 0, 0.5, 0.25], ["Rh", "2d", 0, 0.5, 0.75], ["Si", "4e", 0, 0, 0.3633]], "relaxed_in": "r²SCAN", "starting_structure": "a calculated one from the Alexandria database"}, "values": {"plasma_frequency_eV": 4.56, "rms_fermi_velocity_1e5_m_per_s": 4.43, "resistivity_times_mean_free_path_1e-16_ohm_m2": 12.0, "lowest_plasma_frequency_eV": 4.44, "highest_plasma_frequency_eV": 4.62, "resistivity_times_mean_free_path_along_best_axis_1e-16_ohm_m2": 10.8, "resistivity_times_mean_free_path_along_worst_axis_1e-16_ohm_m2": 15.3, "spin_polarisation_of_current_percent": 22}, "ground_state": {"method": "r²SCAN", "program": "dft", "energy_above_hull_meV_per_atom": 58, "magnetic_order": "ferromagnetic", "kind_of_order_is_decided_in_this_method": false}, "notes_on_the_results": {"notes": ["The plasma frequency is 4.62 eV in the ab plane and 4.44 along c, with a root mean square of 4.56.", "The resistivity times λ is 10.8 × 10⁻¹⁶ Ω m² in the ab plane and 15.3 along c, with a harmonic mean of 12.0.", "The mean plasma frequency is 3.56 eV for the majority spin and 2.86 eV for the minority spin, which add in squares. In these sums the two spins have 0.30 and 0.40 states per eV and atom, with root-mean-square velocities of 5.31 and 3.66 × 10⁵ m/s. With one relaxation time, the current's spin polarisation is 22%, in favour of the majority spin.", "The remaining notes are on the crystal's structure and ground state.", "The magnetic order is undecided, since the lowest states are too close to rank with confidence. DFT often gives a metal weak moments that the real one lacks, so this one's may not be real."]}, "run_times": {"this_property": ["r²SCAN single point with band energies (5 atoms, 972 k-points, bands at 89 k-points, spin-polarised): 33 s on 4 vCPUs (AMD EPYC).", "r²SCAN single point with band energies, 2 runs (5 atoms, 972 k-points, spin-polarised): 15 s (bands at 210 k-points) and 17 s (bands at 320 k-points) on 16 vCPUs (AMD EPYC).", "BoltzTraP2, band interpolation and Boltzmann transport, 2 runs (5 atoms, 8 bands): 11 s (89 irreducible k-points) and 13 s (210 irreducible k-points) on 4 vCPUs (Intel Xeon).", "Together these used 12 vCPU-minutes."]}}